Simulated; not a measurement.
{"material": "amorphous SiO₂/largely crystalline HfO₂ with an oxide layer of 50% Dy and 50% V", "family": "dipole layers between amorphous silica and largely crystalline hafnia", "design": {"dopant": "Dy", "codopant": "V", "share": 50}, "added_cations_1e14_per_cm2": {"Dy": 3.63, "V": 3.63}, "method": "Learned potentials made this structure. NEP89 quenched the two films, and PET-MAD relaxed them, and then, with every mass set to 25 u, melted the middle of the stack at 5000 K, held it at 3200 K for 4.5 ps, cooled it to 1400 K in 9 ps and then to 100 K, and relaxed it. r²SCAN in our DFT code at 500 eV (PAW, Γ point, dipole correction) then relaxed it for up to 12 steps, towards 0.12 eV/Å. Atoms tagged 0 stayed where the potentials put them, and those tagged 2 moved as one body. The undoped stacks' and crystalline oxides' values were calculated beforehand in our DFT code, with the same PAW files. A threshold shift is the vacuum step of a blank, which is the same stack with a layer of HfO₂, less this stack's. The learned potential is poor for open 4f shells, so it melted Y in place of Dy, and only the DFT relaxation tells the two apart. There Dy is trivalent, with its 4f electrons held in the core, so their levels are left out of the gap.", "check_against_measurements": "This method missed its check: for six elements, differences between mean shifts were 0.32 V off, where 0.25 was allowed and predicting no change gives 0.44. That supports a large change's direction, and not its size. The other quantities are unchecked. Measured with Dy alone, in other stacks: about −0.25 V from a 1 nm cap, of which an unknown share reached the interface (Van Elshocht et al., Journal of Vacuum Science and Technology B 27, 209, 2009). No measured shift was compared for V.", "limits": "There is no silicon channel, gate metal or fixed charge, and the layer was put at the interface by hand. The potentials have no explicit long-range electrostatics. PET-MAD's energies favour large dipoles more than r²SCAN's do, so it probably exaggerates differences between layers. The slab's free faces can set its gap. The melt's height is fixed by an assumed volume for each oxide, which the added thickness mostly repeats.", "note": "This is one small glass. Its step scatters from glass to glass by 0.6 to 1.2 V, depending on the layer, so only the mean of many is a prediction. A state's shares are as our DFT code divides it among the atoms, and another division would give other shares.", "caution": "Some of these results are doubtful; see the notes after them.", "zero_of_the_shifts": "The blank only adds HfO₂ to HfO₂, which should shift nothing, yet its vacuum step lies 0.26 ± 0.05 V from that of the stack with no layer, for an unknown cause. So the zero of these shifts is unsure by about that much, and those from the blank were mostly more negative than the measured ones.", "threshold_shift_of_all_cells_V": {"mean": -0.297, "standard_error": 0.083, "cells": 126, "mean_from_the_stack_with_no_layer": -0.037}, "r2SCAN": {"vacuum_step_hafnia_less_silica_eV": 0.314, "slab_gap_eV": 1.453, "highest_filled_state_shares": {"Si": 0.0, "O": 0.96, "Hf": 0.04, "Dy": 0.0, "V": 0.0}, "lowest_empty_state_shares": {"Si": 0.0, "O": 0.24, "Hf": 0.01, "Dy": 0.02, "V": 0.73}, "threshold_shift_V": -2.146, "largest_force_left_eV_per_angstrom": 0.095, "dopants": {"Dy": {"effective_coordination_number": 5.69, "oxygen_bond_angstrom": 2.288, "share_of_its_oxygens_on_Si": 0.29, "share_of_its_oxygens_on_Hf": 0.47}, "V": {"effective_coordination_number": 3.89, "oxygen_bond_angstrom": 1.733, "share_of_its_oxygens_on_Si": 0.12, "share_of_its_oxygens_on_Hf": 0.56}}, "Si_O_Si_bridges": 44, "oxygens_on_one_Si": 8, "O_O_bonds": 0}, "structure_from_the_learned_potentials": {"cell_angstrom": [10.5, 10.5, 30.0], "elements": "Si O O O O Si O Si O O O O O O O O Si O O O O Si Si O Si Si Si Si O O O O O O O O O Si O O O Si Si O O O Si O Si Si Si Si O O Si O O O O O O O Si Si O O Si Si O Si O O Hf O O O Hf O O Hf O Hf Hf Hf O O O Hf Hf Hf O O O O O O O O O O O Hf O Hf Hf O O O Hf Hf O Hf O Hf O O O O O Hf Hf O O O O O Hf O O O O Hf Hf O Hf O O O O O O O Hf Hf Dy O V O O Dy O O O O O O O V Dy O V O O O O Dy V O", "tags": "111110011001101000000000011101110111111111001001100110110110101100000001212111111121211212121212122122221121111111212222212221112212211122221222111111111111111111111111", "positions_angstrom": [[1.615, 9.536, 11.515], [6.31, 4.317, 11.805], [5.723, 1.885, 15.313], [2.242, 8.014, 11.373], [4.172, 0.295, 10.464], [8.188, 0.898, 6.971], [1.486, 5.811, 5.322], [3.832, 0.914, 11.916], [0.549, 6.25, 12.134], [5.612, 6.841, 7.318], [10.018, 4.666, 8.581], [8.358, 3.292, 10.473], [9.226, 6.862, 13.88], [2.063, 1.444, 7.942], [8.761, 9.095, 10.51], [3.98, 1.221, 5.993], [5.26, 0.381, 6.564], [0.76, 6.857, 7.637], [5.217, 0.581, 8.164], [10.128, 4.132, 6.075], [8.543, 2.496, 7.297], [6.962, 6.324, 8.117], [1.515, 7.2, 6.231], [6.756, 0.891, 6.159], [4.861, 9.972, 9.273], [1.913, 6.411, 11.315], [9.507, 2.169, 10.805], [7.195, 4.47, 15.856], [9.312, 0.175, 5.996], [3.546, 2.541, 11.793], [8.537, 5.698, 11.539], [3.044, 5.349, 11.871], [3.102, 7.544, 6.445], [0.141, 9.523, 12.202], [7.08, 4.054, 14.262], [2.523, 0.062, 12.389], [6.245, 9.386, 9.894], [0.366, 3.172, 13.345], [1.542, 10.253, 10.066], [10.282, 1.607, 9.49], [6.806, 5.439, 9.514], [5.988, 4.847, 13.313], [1.259, 4.335, 6.035], [4.125, 8.691, 8.58], [1.639, 5.852, 9.835], [7.865, 5.227, 7.251], [2.407, 1.551, 6.312], [8.292, 3.53, 16.574], [9.632, 5.809, 12.715], [0.943, 5.465, 8.458], [9.067, 4.085, 7.33], [7.721, 9.157, 9.274], [9.854, 4.424, 13.515], [0.387, 9.993, 7.861], [9.064, 9.815, 11.925], [5.663, 4.492, 16.419], [1.448, 0.438, 5.616], [8.758, 0.969, 11.678], [4.48, 4.15, 13.695], [7.754, 7.709, 8.55], [0.177, 2.702, 11.796], [8.077, 10.421, 8.316], [7.518, 4.689, 10.768], [3.221, 3.909, 12.62], [0.643, 8.482, 5.678], [5.111, 9.277, 6.239], [0.287, 9.986, 6.238], [4.492, 8.036, 7.123], [2.027, 2.975, 5.578], [0.948, 0.635, 8.862], [1.867, 4.512, 7.538], [1.909, 3.639, 13.525], [8.454, 9.715, 23.14], [9.8, 4.461, 18.675], [4.573, 9.708, 24.626], [3.12, 2.342, 21.027], [9.611, 2.035, 16.269], [8.454, 9.513, 18.204], [8.436, 3.411, 20.831], [4.174, 3.097, 15.842], [5.855, 6.544, 20.031], [4.562, 8.108, 20.511], [0.619, 0.954, 24.237], [0.096, 9.136, 17.769], [7.338, 0.966, 22.856], [7.275, 1.144, 19.108], [4.557, 2.205, 17.591], [5.87, 0.961, 24.25], [9.791, 7.738, 20.584], [3.211, 6.199, 23.146], [4.176, 10.181, 16.659], [1.764, 9.701, 24.664], [3.271, 6.541, 20.971], [4.573, 6.203, 24.627], [2.291, 2.952, 16.571], [1.765, 6.198, 24.664], [9.615, 8.29, 16.065], [7.018, 6.215, 24.678], [1.768, 2.7, 24.663], [8.422, 6.248, 21.066], [4.623, 4.458, 22.662], [0.621, 7.952, 24.241], [4.619, 0.956, 22.665], [0.62, 4.451, 24.24], [2.358, 0.967, 16.94], [2.637, 1.148, 18.882], [4.576, 2.71, 24.619], [5.397, 7.351, 16.495], [5.411, 6.086, 18.028], [2.243, 6.2, 19.291], [0.57, 6.232, 20.531], [1.82, 0.78, 20.639], [7.749, 5.978, 16.138], [10.436, 4.045, 20.606], [9.866, 0.966, 22.653], [0.436, 2.173, 20.58], [9.87, 7.96, 22.657], [4.623, 7.951, 22.668], [9.823, 9.715, 24.611], [5.87, 4.461, 24.252], [8.456, 6.214, 23.146], [3.676, 5.082, 18.098], [7.341, 7.963, 22.86], [7.019, 2.712, 24.672], [7.016, 9.712, 24.669], [8.463, 9.492, 20.973], [6.921, 4.731, 20.563], [3.191, 9.648, 21.018], [2.092, 0.951, 22.849], [9.824, 6.209, 24.619], [5.357, 3.774, 19.865], [8.454, 2.715, 23.141], [3.209, 9.702, 23.147], [0.217, 0.894, 17.428], [3.58, 3.16, 19.236], [1.458, 7.138, 15.006], [9.868, 4.463, 22.656], [2.097, 7.95, 22.856], [7.341, 4.468, 22.861], [2.093, 4.451, 22.85], [8.182, 0.873, 15.819], [9.826, 2.711, 24.613], [5.872, 7.958, 24.254], [3.209, 2.703, 23.142], [7.045, 7.765, 14.921], [10.411, 2.11, 14.458], [8.958, 5.604, 17.811], [5.019, 0.618, 12.989], [8.095, 9.505, 13.162], [6.195, 0.736, 17.132], [1.634, 9.616, 16.559], [6.131, 9.836, 15.041], [7.344, 5.208, 18.537], [0.439, 9.318, 19.767], [9.295, 7.09, 18.563], [1.356, 7.442, 17.896], [3.867, 7.589, 18.659], [4.378, 10.367, 14.797], [7.142, 0.931, 13.847], [10.24, 5.598, 16.389], [7.57, 10.056, 19.556], [3.625, 8.99, 14.405], [5.996, 9.356, 19.555], [1.842, 4.227, 19.586], [3.255, 1.278, 14.97], [3.145, 8.049, 16.53], [10.365, 6.944, 15.346], [6.072, 6.399, 13.582]]}, "structure_after_r2SCAN": {"cell_angstrom": [10.5, 10.5, 30.0], "elements": "Si O O O O Si O Si O O O O O O O O Si O O O O Si Si O Si Si Si Si O O O O O O O O O Si O O O Si Si O O O Si O Si Si Si Si O O Si O O O O O O O Si Si O O Si Si O Si O O Hf O O O Hf O O Hf O Hf Hf Hf O O O Hf Hf Hf O O O O O O O O O O O Hf O Hf Hf O O O Hf Hf O Hf O Hf O O O O O Hf Hf O O O O O Hf O O O O Hf Hf O Hf O O O O O O O Hf Hf Dy O V O O Dy O O O O O O O V Dy O V O O O O Dy V O", "tags": "111110011001101000000000011101110111111111001001100110110110101100000001212111111121211212121212122122221121111111212222212221112212211122221222111111111111111111111111", "positions_angstrom": [[1.595, 9.551, 11.525], [6.258, 4.285, 11.757], [5.674, 1.888, 15.27], [2.212, 8.026, 11.377], [4.158, 0.303, 10.444], [8.188, 0.898, 6.971], [1.486, 5.811, 5.322], [3.822, 0.934, 11.899], [0.489, 6.239, 12.034], [5.612, 6.841, 7.318], [10.018, 4.666, 8.581], [8.319, 3.282, 10.41], [9.177, 6.913, 13.776], [2.063, 1.444, 7.942], [8.764, 9.089, 10.506], [3.98, 1.221, 5.993], [5.26, 0.381, 6.564], [0.76, 6.857, 7.637], [5.217, 0.581, 8.164], [10.128, 4.132, 6.075], [8.543, 2.496, 7.297], [6.962, 6.324, 8.117], [1.515, 7.2, 6.231], [6.756, 0.891, 6.159], [4.861, 9.972, 9.273], [1.889, 6.425, 11.298], [9.483, 2.177, 10.762], [7.178, 4.523, 15.792], [9.312, 0.175, 5.996], [3.501, 2.556, 11.751], [8.476, 5.69, 11.483], [3.011, 5.366, 11.865], [3.102, 7.544, 6.445], [0.122, 9.551, 12.206], [7.037, 4.059, 14.209], [2.514, 0.081, 12.372], [6.247, 9.391, 9.887], [0.311, 3.196, 13.305], [1.525, 10.254, 10.065], [10.278, 1.622, 9.45], [6.76, 5.427, 9.484], [5.944, 4.843, 13.26], [1.259, 4.335, 6.035], [4.125, 8.691, 8.58], [1.671, 5.861, 9.807], [7.865, 5.227, 7.251], [2.407, 1.551, 6.312], [8.288, 3.614, 16.522], [9.579, 5.826, 12.65], [0.943, 5.465, 8.458], [9.067, 4.085, 7.33], [7.724, 9.156, 9.279], [9.801, 4.449, 13.463], [0.387, 9.993, 7.861], [9.046, 9.835, 11.918], [5.653, 4.533, 16.362], [1.448, 0.438, 5.616], [8.746, 0.977, 11.624], [4.438, 4.155, 13.656], [7.754, 7.709, 8.55], [0.14, 2.736, 11.748], [8.077, 10.421, 8.316], [7.468, 4.665, 10.734], [3.175, 3.915, 12.591], [0.643, 8.482, 5.678], [5.111, 9.277, 6.239], [0.287, 9.986, 6.238], [4.492, 8.036, 7.123], [2.027, 2.975, 5.578], [0.948, 0.635, 8.862], [1.867, 4.512, 7.538], [1.858, 3.649, 13.486], [8.473, 9.782, 23.055], [9.824, 4.525, 18.564], [4.592, 9.775, 24.541], [3.135, 2.414, 20.94], [9.582, 2.096, 16.243], [8.42, 9.561, 18.107], [8.427, 3.508, 20.71], [4.153, 3.137, 15.81], [5.85, 6.631, 19.954], [4.539, 8.182, 20.422], [0.638, 1.021, 24.152], [0.073, 9.161, 17.681], [7.358, 1.033, 22.772], [7.293, 1.212, 19.033], [4.539, 2.238, 17.534], [5.89, 1.028, 24.166], [9.769, 7.798, 20.503], [3.23, 6.266, 23.061], [4.155, 10.209, 16.614], [1.783, 9.768, 24.579], [3.261, 6.616, 20.877], [4.592, 6.27, 24.543], [2.254, 2.994, 16.493], [1.785, 6.266, 24.58], [9.603, 8.378, 15.939], [7.038, 6.282, 24.593], [1.788, 2.767, 24.579], [8.408, 6.318, 20.975], [4.642, 4.526, 22.578], [0.64, 8.019, 24.156], [4.638, 1.023, 22.58], [0.64, 4.519, 24.155], [2.314, 1.008, 16.879], [2.594, 1.228, 18.808], [4.595, 2.778, 24.534], [5.372, 7.38, 16.405], [5.38, 6.132, 17.974], [2.226, 6.258, 19.204], [0.555, 6.302, 20.435], [1.819, 0.869, 20.586], [7.735, 6.033, 16.034], [10.418, 4.126, 20.519], [9.885, 1.033, 22.568], [0.443, 2.269, 20.524], [9.89, 8.027, 22.572], [4.643, 8.018, 22.583], [9.843, 9.782, 24.526], [5.889, 4.528, 24.168], [8.476, 6.282, 23.061], [3.638, 5.139, 17.979], [7.36, 8.03, 22.775], [7.038, 2.78, 24.588], [7.035, 9.78, 24.585], [8.441, 9.552, 20.876], [6.907, 4.813, 20.51], [3.184, 9.716, 20.927], [2.112, 1.018, 22.764], [9.844, 6.277, 24.534], [5.344, 3.91, 19.713], [8.474, 2.783, 23.057], [3.228, 9.769, 23.062], [0.196, 0.928, 17.349], [3.56, 3.229, 19.161], [1.44, 7.202, 14.884], [9.887, 4.53, 22.572], [2.116, 8.017, 22.771], [7.36, 4.535, 22.777], [2.112, 4.518, 22.766], [8.143, 0.954, 15.812], [9.846, 2.778, 24.528], [5.891, 8.026, 24.17], [3.228, 2.77, 23.057], [6.976, 7.793, 14.846], [10.333, 2.13, 14.401], [8.952, 5.664, 17.722], [5.023, 0.669, 12.951], [8.057, 9.545, 13.136], [6.166, 0.75, 17.111], [1.62, 9.657, 16.477], [6.132, 9.886, 15.025], [7.356, 5.308, 18.46], [0.41, 9.353, 19.661], [9.312, 7.161, 18.457], [1.351, 7.481, 17.781], [3.856, 7.638, 18.566], [4.377, 10.421, 14.796], [7.126, 0.978, 13.844], [10.212, 5.684, 16.275], [7.554, 10.114, 19.466], [3.658, 9.036, 14.348], [5.962, 9.446, 19.414], [1.837, 4.297, 19.509], [3.241, 1.32, 14.911], [3.107, 8.066, 16.434], [10.342, 7.023, 15.231], [6.03, 6.396, 13.501]]}, "notes_on_the_results": {"known_limit": "Where our DFT code holds a lanthanide's 4f shell in the core, it uses pslibrary's PAW files with an added f projector. That projector was set by agreement with VASP, so a repeat in VASP isn't wholly independent. "}, "run_times": ["melt and quench of 2 cells with the learned potential PET-MAD, 64 runs (168 atoms): 2,543 to 5,725 s each on 4 vCPUs (AMD EPYC, Intel Xeon).", "r²SCAN relaxation in our DFT code, 128 runs (168 atoms): 115 to 1,198 s each on 16 vCPUs (AMD EPYC, Intel Xeon).", "HSE06 single point in our DFT code, 4 runs (168 atoms): 693 to 1,513 s each on 16 vCPUs (AMD EPYC, Intel Xeon)."]}